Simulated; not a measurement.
{"formula": "Y2Zr8O19", "space_group": "P-4m2", "property": "relaxed structure and formation energy", "method": {"name": "r²SCAN", "program": "dft", "known_error": "On oxides and halides in our tests, it missed measured formation enthalpies by 0.07 eV per atom and volumes by 1% on average. Its competing phases and elements may have used any of our builds. Put on one zero, their energies agreed within 0.13 meV per atom in nine of ten, but about one magnetic run in fifty ended in another state."}, "notes": ["The hull is built from a list of measured and predicted phases of these elements, in the same method. Most of those were relaxed by a learned potential and then loosely by DFT, which in a few left the potential's cell as it was.", "In our tests the cohesive energies of 22 transition metals missed by 0.4 eV per atom on average, and a compound carries its elements' errors in proportion.", "A label such as Zr1 counts that element's sites, in the structure's order.", "The formation energy is relative to hcp Y (ferromagnetic in r²SCAN, unlike the real metal; the moments lower that metal by about 40 meV per Y atom), ω-Zr (lower in r²SCAN than its usual form) and O₂ molecules.", "Our list of phases has no other structure of this formula, so none was compared.", "The relaxed crystal is itself among the listed phases, one from the Materials Project.", "The gap in r²SCAN is typically 20 to 30% too narrow, by our tests."], "caution": "Some of these results are doubtful; see the notes after them.", "values": {"formation_energy_eV_per_atom": -3.68, "energy_above_hull_meV_per_atom": 103, "cohesive_energy_eV_per_atom": 7.4, "band_gap_eV": 2.71, "gap_is_direct": false, "least_direct_gap_eV": 2.91, "density_g_per_cm3": 5.89, "volume_Å3_per_atom": 11.78, "magnetic_order": "none", "dimensions_of_bonding": 3, "is_polar": false, "nearest_neighbours_Å": {"Y–O": 2.08, "Zr–O": 2.1}, "neighbours": {"Y": "6 O (2 at 2.08, 2 at 2.32 and 2 at 2.37 Å)", "Zr1, Zr2, Zr3 and Zr4": "8 O at 2.10 to 2.35 Å [ZrO₈ cube]", "O1, O2, O4, O5, O6, O8, O9 and O10": "4 Zr at 2.11 to 2.35 Å", "O3": "4 Y at 2.37 Å", "O7 and O11": "2 Y at 2.08 to 2.32 Å and 2 Zr at 2.10 to 2.35 Å"}, "shortest_distances_of_other_pairs_Å": {"Y–Zr": 3.6, "Zr–Zr": 3.61, "Y–Y": 3.62}, "lowest_mixture_of_other_formulas": [{"formula": "Y2Zr4O11", "space_group": "Cm", "share_of_atoms": 0.586, "formation_energy_eV_per_atom": -3.811, "structure_is_from": "our own calculations"}, {"formula": "ZrO2", "space_group": "P2_1/c", "share_of_atoms": 0.414, "formation_energy_eV_per_atom": -3.742, "structure_is_from": "the Materials Project"}], "energy_above_that_mixture_meV_per_atom": 103}, "measured": ["Measured on Zr0.8Y0.2O1.9 (alloy, Fm-3m): optical gap 6.0 eV (direct allowed transition fit; aerosol-assisted CVD film, Tauc plot)."], "structure": {"cell": {"a": 3.623, "c": 26.03}, "sites": [["Y", "2g", 0, 0.5, 0.4415], ["Zr", "2g", 0, 0.5, 0.0488], ["Zr", "2g", 0, 0.5, 0.2454], ["Zr", "2g", 0, 0.5, 0.6555], ["Zr", "2g", 0, 0.5, 0.8532], ["O", "1a", 0, 0, 0], ["O", "1b", 0.5, 0.5, 0], ["O", "1c", 0.5, 0.5, 0.5], ["O", "2e", 0, 0, 0.1017], ["O", "2e", 0, 0, 0.2028], ["O", "2e", 0, 0, 0.3031], ["O", "2e", 0, 0, 0.4022], ["O", "2f", 0.5, 0.5, 0.0942], ["O", "2f", 0.5, 0.5, 0.1898], ["O", "2f", 0.5, 0.5, 0.287], ["O", "2f", 0.5, 0.5, 0.3855]], "relaxed_in": "r²SCAN", "before_relaxation": {"source": "a calculated one from the Alexandria database", "space_group": "P-4m2", "cell": {"a": 3.665, "c": 26.334}, "sites": [["Y", "2g", 0, 0.5, 0.442], ["Zr", "2g", 0, 0.5, 0.0488], ["Zr", "2g", 0, 0.5, 0.2457], ["Zr", "2g", 0, 0.5, 0.6551], ["Zr", "2g", 0, 0.5, 0.8531], ["O", "1a", 0, 0, 0], ["O", "1b", 0.5, 0.5, 0], ["O", "1c", 0.5, 0.5, 0.5], ["O", "2e", 0, 0, 0.1021], ["O", "2e", 0, 0, 0.2034], ["O", "2e", 0, 0, 0.3038], ["O", "2e", 0, 0, 0.403], ["O", "2f", 0.5, 0.5, 0.0941], ["O", "2f", 0.5, 0.5, 0.1896], ["O", "2f", 0.5, 0.5, 0.2869], ["O", "2f", 0.5, 0.5, 0.3858]]}}, "notes_on_the_results": {"notes": ["A learned potential took the relaxation's first steps, and DFT finished it. Its relaxation looked for no distortion of lower symmetry, except any that an order of spins or orbitals brings. A separate calculation of its harmonic phonons, in the same method, gave an imaginary mode. That may mean that the crystal would distort at 0 K. These values are for the structure as given.", "Through its 6 O, Y shares edges with 2 Y and 4 Zr, and corners with 6 Y (Y–O–Y 114 to 121°). Through their 8 O, Zr1, Zr2 and Zr4 each share edges with 12 Zr. Through its 8 O, Zr3 shares edges with 4 Y and 8 Zr.", "No moments survive from a start with parallel spins.", "The band gap is indirect, from a point near k = (0.08, 0, 0) to A. The least direct gap lies at M. Here k is in the reciprocal axes of the conventional cell."]}, "run_times": {"relaxation_and_ground_state": ["The learned potential PET-MAD, first guess at the structure, which DFT may not use (29 atoms): 17 s on 4 vCPUs (Intel Xeon).", "r²SCAN single point, 2 runs (29 atoms): 28 s (49 k-points, spin-polarised) and 28 s (100 k-points) on 4 vCPUs (AMD EPYC).", "r²SCAN relaxation (29 atoms, 49 k-points, 6 steps): 12 s on 16 vCPUs (AMD EPYC).", "r²SCAN single point with band energies (29 atoms, 49 k-points, bands at 38 k-points): 14 s on 16 vCPUs (AMD EPYC).", "r²SCAN single point with band energies, 2 runs (29 atoms, 49 k-points): 19 s (bands at 5 k-points) and 25 s (bands at 13 k-points) on 4 vCPUs (AMD EPYC).", "Together these used 15 vCPU-minutes."]}}